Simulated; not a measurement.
{"material": "amorphous La₀.₅Tb₀.₅O₁.₀₉N₀.₂₇ on Si", "family": "amorphous insulators on silicon, germanium and other cubic channels", "design": {"channel": "Si", "host": "Tb", "guest": "La", "share": 0.5, "nitrogen": 0.2}, "what": "band alignment of amorphous La₀.₅Tb₀.₅O₁.₀₉N₀.₂₇ and Si(001), as the mean of 10 stacks", "method": "A stack is periodic, with two abrupt interfaces on Si(001), and has no native oxide, interlayer, hydrogen or fixed charge. The insulator has just enough extra anions to take the electrons of the faces' cut bonds. The insulator was melted and quenched between the faces by the learned potential PET-MAD, with every mass set to 25 u, under restraints that keep the channel whole, its back bonds free of anions, the anions apart and the film unpolarised. Then r²SCAN relaxed it for up to about eight steps at one k-point, with the channel's inner planes held, and lined up the two sides by the potentials at their atoms. The insulator's edges are medians over 6 cells of the glass alone, which PET-MAD quenched and r²SCAN relaxed. They are from PBE0 with 1/ε∞ of exact exchange, in one snapshot of PET-MAD's zero-point and 300 K vibrations. The channel's edges are HSE06's at r²SCAN's lattice, with the valence edge raised as spin–orbit coupling raises r²SCAN's. The code is our DFT code, but for the channel's lattice and spin–orbit shift and the glass's ε∞, which are VASP's. The optical permittivity is from r²SCAN in VASP.", "check_against_measurements": {"summary": "This method failed its check, against internal photoemission from one group on 12 channels and photoemission from seven groups on silicon. Between channels, a change in the insulator's conduction edge over the channel's valence edge was 0.68 eV off (root mean square), where 0.5 was allowed and predicting no change gives 0.70. A change of insulator was 0.69 eV off for electrons, against 0.64, and 0.87 for holes, against 0.92. Without silica, both were about twice as far off as predicting no change. Against internal photoemission, the conduction edges of insulators other than silica lay 0.5 eV too low on silicon, on average, and 0.5 eV too high on germanium. Barriers for holes were 0.7 eV too high on average, and Al₂O₃'s and HfO₂'s on silicon 0.9 to 2.3 eV too high. Nine of the alloy channels weren't compared, SiGe among them. The channel's gap, which the barrier for electrons subtracts, is unchecked, as are the density, the permittivity and the bonds.", "properties": {}}, "known_limit": "Where our DFT code holds a lanthanide's 4f shell in the core, it uses pslibrary's PAW files with an added f projector. That projector was set by agreement with VASP, so a repeat in VASP isn't wholly independent.", "caveats": ["The potential feels no long-range field, and it sets where the ions near the interface end up, and so the interface's dipole. Melting eight pairs again in r²SCAN moved their mean barriers by up to 0.7 eV, and the standard errors leave that out.", "A stack has a gap if r²SCAN gives it over 0.3 eV at its one k-point. The others are averaged in, and the mean is unsound if they are the majority.", "The learned potential treated Tb as Y. DFT has Tb with its 4f shell in the core, so the edges leave out any 4f levels.", "By our own rule, a cell is partly crystallised if its cations' strongest Bragg peak is over half a perfect crystal's. Glassy ones have 0.15 to 0.4 of it, and some lie between.", "The hybrid's gaps of these glasses can miss those of real films by about 2 eV either way. Silica's is 9.9 eV against a measured 8.9 (Afanas'ev and Stesmans, 2000)."], "against_photoemission": "This very pair wasn't compared. In the check's AlLaO₃ on Si, the insulator's conduction edge over the channel's valence edge is within 0.1 eV of one group's measured value, and the barrier for holes is 0.36 eV above what follows from that group's gap of the insulator. In the check's LaLuO₃ on Si, the insulator's conduction edge over the channel's valence edge is 0.12 eV below one group's measured value, and the barrier for holes is 0.21 eV above what follows from that group's gap of the insulator. In the check's LaScO₃ on Si, the insulator's conduction edge over the channel's valence edge is 0.18 eV below one group's measured value, and the barrier for holes is within 0.1 eV of what follows from that group's gap of the insulator. Nitrogen moves the valence edge, and this design may miss by another amount.", "percent_of_stacks_with_a_gap": 80.0, "channel_gap_ev": 1.117, "values": {"electron_barrier_ev": 1.072, "hole_barrier_ev": 1.227, "insulator_gap_ev": 3.416, "density_g_cm3": 6.78, "optical_permittivity": 4.569}, "standard_errors_of_sampling": {"electron_barrier_ev": 0.164, "hole_barrier_ev": 0.171, "insulator_gap_ev": 0.099, "density_g_cm3": 0.04, "optical_permittivity": 0.043}, "standard_deviation_between_stacks_ev": 0.499, "with_the_glass_edges_from": {"r2scan": {"electron_barrier_ev": 0.623, "hole_barrier_ev": 0.599}, "hse06": {"electron_barrier_ev": 0.906, "hole_barrier_ev": 1.061}, "dielectric_dependent_pbe0_at_rest": {"electron_barrier_ev": 1.161, "hole_barrier_ev": 1.292}}, "partly_crystallised_but_counted_with_the_rest": {"stacks": "0 of 10", "cells_of_the_glass": "0 of 6"}, "definitions": "The barrier for holes is the channel's valence edge less the insulator's, and that for electrons is the insulator's conduction edge less the channel's. By our own rule, the glass's valence edge passes over one filled level for every 20 anions, which in oxides usually puts it 0.2 to 0.7 eV under the highest, and with nitrogen can put it further. Its conduction edge passes over up to as many empty levels that are spread over fewer than ten atoms.", "run_times": ["r²SCAN and HSE06 on the channel's crystal in our DFT code (8 atoms): 26 s on 16 vCPUs (Intel Xeon).", "melt, quench and vibrations of the glass with PET-MAD, 6 runs (95 atoms): 1,534 to 2,235 s each on 4 vCPUs (AMD EPYC).", "r²SCAN relaxation of the glass in our DFT code, 6 runs (95 atoms): 331 to 864 s each on 16 vCPUs (AMD EPYC, Intel Xeon).", "levels of the glass in our DFT code, once with HSE06 and twice with dielectric-dependent PBE0, 6 runs (95 atoms): 306 to 1,058 s each on 16 vCPUs (AMD EPYC, Intel Xeon).", "melt and quench of the insulator on the channel with PET-MAD, 10 runs (211 atoms): 550 to 1,166 s each on 16 vCPUs (AMD EPYC, Intel Xeon).", "r²SCAN relaxation of the stack in our DFT code, 10 runs (211 atoms): 179 to 381 s each on 16 vCPUs (AMD EPYC)."]}